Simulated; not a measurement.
{"material": "LaTe on SiGe(110)", "family": "metallic compounds on silicon and germanium", "design": {"semiconductor": "SiGe", "face": "(110)", "contact": "LaTe"}, "name": "LaTe on SiGe(110)", "semiconductor": "SiGe", "semiconductor_face": "(110)", "contact": "LaTe", "contact_structure": "relaxed from COD 4344351", "contact_space_group": "Fm-3m", "spin": "none, so any magnetic order is left out", "terminating_element": null, "segregated_element": null, "method": "Periodic cells of alternating semiconductor and contact, each with two interfaces and its own orientation of the contact, which takes the strain. The learned potential PET-MAD chose each cell's endings and arrangement. Our DFT code then relaxed all but the semiconductor's middle in r²SCAN (PAW, 480 eV). A barrier joins r²SCAN's Fermi level to the bulk's HSE06 band edges through the electrostatic potential in that middle, with spin–orbit coupling in the valence edge. It and the interface energy are means of the cell's two interfaces. The interface energy is against the bulk semiconductor and the strained contact, whose strain energy is the learned potential's, at the chemical potentials given, which are in the middle of any range that is left free, and against the pure element for any added atoms. That with no reservoir has each cell at the potentials that favour it least, of those that the two crystals allow. A relaxation has settled once its forces are under 0.12 eV/Å and the next step promises under 0.03 eV, or once they are under 0.35 eV/Å and two steps have gained under 0.03 eV.", "check_against_measurements": {"summary": "This method failed its comparison with measurements on such contacts. Against published barriers of 12 compound contacts on Si and Ge, half of them sputtered nitrides and most with one reading, it was 0.30 eV off (root mean square). The difference between two contacts was 0.36 eV off, which is worse than the 0.26 eV of predicting none, and had the right sign in only 7 of 18 pairs that differ by 0.2 eV or more. Three of the nitrides, including the worst miss, had an amorphous layer at the interface, which the calculation lacks, but it fails without them too. SiGe and interface energies are unchecked. So these values are this method's, and aren't known to be a real contact's.", "properties": {}}, "notes": ["every interface is clean and at 0 K; the search lets the outer 3 to 4 Å of each crystal mix, which for a reactive metal can take up most or all of the contact, as that may be only 11 Å thick", "the search is short and can miss the lowest arrangement, and the barriers have no image lowering or band bending", "the k-mesh is shifted to leave out the zone's centre, so states at a band's very edge aren't sampled; a negative barrier means that the Fermi level lies in the band, and its size is rough", "VASP supplied the band edges' small steps from the k-mesh to the true extrema, and the spin–orbit shift", "SiGe is an ordered crystal, which stands for the alloy with equal parts"], "electron_barrier_eV": 0.68, "hole_barrier_eV": 0.35, "hse06_band_gap_eV": 1.03, "interface_energy_J_per_m2": 0.64, "interface_energy_with_no_reservoir_J_per_m2": 1.32, "values_are": "means over the cells", "cells_without_a_result": 0, "barrier_standard_error_eV": 0.08, "barrier_standard_error_is": "from these cells' scatter", "chemical_potentials_against_the_elements_eV": {"Si": 0.01, "Ge": 0.01, "La": -1.84, "Te": -1.84}, "cells": [{"contact_face": "(111)", "contact_strains_percent": [-1.4, -3.4], "area_angstrom2": 87.0, "formula": "Ge53La19Si50Te15", "electron_barrier_eV": 0.66, "hole_barrier_eV": 0.37, "interface_energy_J_per_m2": 0.63, "rough_electron_barriers_at_the_semiconductors_upper_and_lower_faces_from_the_field_in_its_middle_eV": [0.79, 0.53], "k_mesh": [4, 2, 1], "largest_force_eV_per_angstrom": 0.05, "relaxation_settled": true, "thickest_mixed_layer_angstrom": 0.1, "contact_atoms": 34, "contact_atoms_over_3.6_angstrom_from_the_semiconductors": 25, "structure_from_the_learned_potential": {"lattice_angstrom": [[-7.841, 0.0, 0.0], [-3.921, -11.089, 0.0], [0.725, 1.688, 39.253]], "species": ["Te", "Te", "Te", "Te", "Te", "La", "La", "La", "La", "Ge", "Ge", "Si", "Si", "Si", "Ge", "Ge", "Si", "Si", "Ge", "Ge", "Si", "Ge", "Si", "Ge", "Ge", "Ge", "Si", "Si", "Si", "Si", "Ge", "Ge", "Si", "Si", "Si", "Si", "Ge", "Ge", "Ge", "Ge", "Si", "Si", "Si", "Si", "Ge", "Ge", "Ge", "Ge", "Si", "Si", "Si", "Si", "Ge", "Ge", "Ge", "Ge", "Si", "Si", "Si", "Si", "Ge", "Ge", "Ge", "Ge", "Si", "Si", "Si", "Si", "Ge", "Ge", "Ge", "Ge", "Si", "Si", "Si", "Si", "Ge", "Ge", "Ge", "Ge", "Si", "Si", "Si", "Si", "Ge", "Ge", "Ge", "Ge", "Si", "Ge", "Ge", "Ge", "Ge", "Si", "Si", "Si", "Ge", "Si", "Si", "Ge", "Si", "Ge", "Ge", "Si", "Si", "Ge", "Ge", "Ge", "Ge", "Si", "Si", "Ge", "La", "La", "La", "La", "La", "Te", "Te", "Te", "Te", "Te", "La", "La", "La", "La", "La", "Te", "Te", "Te", "Te", "Te", "La", "La", "La", "La", "La"], "cartesian_positions_angstrom": [[-1.851, -4.205, -15.701], [-5.641, -2.077, -15.658], [-9.404, -8.61, -15.558], [-5.461, -10.815, -15.459], [-5.653, -6.427, -15.309], [-10.392, -10.934, -13.559], [-7.421, -4.14, -13.555], [-6.935, -8.928, -13.143], [-3.392, -5.414, -12.925], [-8.407, -6.558, -12.03], [-3.776, -1.055, -11.984], [-2.086, -2.858, -11.837], [-5.567, -2.726, -11.79], [-9.926, -8.412, -11.775], [-7.904, -1.585, -11.73], [-4.528, -7.781, -11.452], [-7.982, -5.502, -9.919], [-7.661, -10.974, -9.889], [-5.62, -9.58, -9.848], [-5.928, -4.167, -9.84], [-4.101, -5.765, -9.828], [-2.155, -4.206, -9.808], [-7.734, -0.09, -9.826], [-9.7, -9.725, -9.776], [-7.834, -6.912, -7.927], [-3.89, -1.316, -7.901], [-5.85, -2.764, -7.877], [-2.023, -2.8, -7.856], [-9.786, -8.322, -7.834], [-5.863, -8.311, -7.834], [-7.853, -1.448, -7.853], [-3.911, -6.953, -7.77], [-7.823, -5.552, -5.92], [-3.908, -5.527, -5.86], [-3.932, -0.005, -5.888], [-0.012, -0.019, -5.901], [-9.808, -9.71, -5.877], [-5.893, -9.712, -5.88], [-5.864, -4.142, -5.896], [-1.946, -4.158, -5.878], [-5.881, -2.772, -3.921], [-1.96, -2.772, -3.921], [-5.881, -8.317, -3.921], [-9.802, -8.317, -3.921], [-7.841, -6.931, -3.921], [-3.921, -6.931, -3.921], [-3.921, -1.386, -3.921], [-7.841, -1.386, -3.921], [-3.921, 0.0, -1.96], [0.0, 0.0, -1.96], [-3.921, -5.545, -1.96], [-7.841, -5.545, -1.96], [-5.881, -4.158, -1.96], [-1.96, -4.158, -1.96], [-5.881, -9.703, -1.96], [-9.802, -9.703, -1.96], [-5.881, -8.317, 0.0], [-9.802, -8.317, 0.0], [-1.96, -2.772, 0.0], [-5.881, -2.772, 0.0], [-3.921, -1.386, 0.0], [-7.841, -1.386, 0.0], [-3.921, -6.931, 0.0], [-7.841, -6.931, 0.0], [-3.921, -5.545, 1.96], [-7.841, -5.545, 1.96], [0.0, 0.0, 1.96], [-3.921, 0.0, 1.96], [-5.881, -9.703, 1.96], [-9.802, -9.703, 1.96], [-1.96, -4.158, 1.96], [-5.881, -4.158, 1.96], [-1.96, -2.772, 3.921], [-5.881, -2.772, 3.921], [-9.802, -8.317, 3.921], [-5.881, -8.317, 3.921], [-3.921, -6.931, 3.921], [-7.841, -6.931, 3.921], [-7.841, -1.386, 3.921], [-3.921, -1.386, 3.921], [-0.015, 0.003, 5.889], [-3.919, -0.018, 5.899], [-7.852, -5.558, 5.905], [-3.912, -5.543, 5.876], [-1.955, -4.142, 5.911], [-5.886, -4.184, 5.832], [-9.799, -9.714, 5.892], [-5.891, -9.69, 5.897], [-5.915, -2.792, 7.756], [-3.894, -6.942, 7.819], [-7.843, -1.379, 7.853], [-3.94, -1.402, 7.875], [-7.866, -6.927, 7.889], [-5.882, -8.297, 7.868], [-9.797, -8.337, 7.864], [-1.961, -2.78, 7.92], [-5.957, -4.282, 9.609], [-3.939, -5.552, 9.771], [-7.898, -11.018, 9.787], [-5.851, -9.74, 9.792], [-11.655, -11.048, 9.807], [-9.762, -9.512, 9.935], [-1.969, -4.135, 9.938], [-7.921, -5.683, 9.974], [-5.746, -2.825, 11.428], [-4.049, -6.767, 11.816], [-4.035, -1.176, 11.822], [-7.692, -1.264, 11.833], [-8.052, -7.163, 11.923], [-5.861, -8.578, 11.896], [-1.944, -2.623, 11.902], [-5.041, -4.681, 12.912], [-10.326, -9.207, 12.917], [-2.139, -5.046, 13.806], [-2.084, -0.358, 13.969], [-6.143, -6.968, 14.329], [-6.081, -2.459, 14.332], [-7.558, -9.302, 15.942], [-3.392, -7.093, 16.003], [-3.382, -2.579, 16.0], [-7.409, -0.126, 16.005], [-7.532, -4.72, 16.122], [-8.7, -7.02, 18.012], [-4.797, -4.778, 17.972], [-0.903, -2.443, 17.979], [-4.85, -0.346, 17.981], [-4.89, -9.172, 18.0], [-2.186, -4.755, 19.841], [-6.186, -2.54, 19.836], [-2.291, -0.325, 19.887], [-10.075, -9.169, 19.901], [-6.106, -6.958, 19.916], [-7.417, -9.186, 21.797], [-3.519, -6.906, 21.832], [-7.427, -4.741, 21.761], [-3.655, -2.605, 21.723], [-7.532, -0.285, 21.739]]}, "structure_relaxed_in_r2scan": {"lattice_angstrom": [[-7.841, 0.0, 0.0], [-3.921, -11.089, 0.0], [0.722, 1.739, 39.334]], "species": ["Te", "Te", "Te", "Te", "Te", "La", "La", "La", "La", "Ge", "Ge", "Si", "Si", "Si", "Ge", "Ge", "Si", "Si", "Ge", "Ge", "Si", "Ge", "Si", "Ge", "Ge", "Ge", "Si", "Si", "Si", "Si", "Ge", "Ge", "Si", "Si", "Si", "Si", "Ge", "Ge", "Ge", "Ge", "Si", "Si", "Si", "Si", "Ge", "Ge", "Ge", "Ge", "Si", "Si", "Si", "Si", "Ge", "Ge", "Ge", "Ge", "Si", "Si", "Si", "Si", "Ge", "Ge", "Ge", "Ge", "Si", "Si", "Si", "Si", "Ge", "Ge", "Ge", "Ge", "Si", "Si", "Si", "Si", "Ge", "Ge", "Ge", "Ge", "Si", "Si", "Si", "Si", "Ge", "Ge", "Ge", "Ge", "Si", "Ge", "Ge", "Ge", "Ge", "Si", "Si", "Si", "Ge", "Si", "Si", "Ge", "Si", "Ge", "Ge", "Si", "Si", "Ge", "Ge", "Ge", "Ge", "Si", "Si", "Ge", "La", "La", "La", "La", "La", "Te", "Te", "Te", "Te", "Te", "La", "La", "La", "La", "La", "Te", "Te", "Te", "Te", "Te", "La", "La", "La", "La", "La"], "cartesian_positions_angstrom": [[-1.836, -4.273, -15.709], [-5.603, -2.133, -15.635], [-9.369, -8.624, -15.588], [-5.435, -10.854, -15.448], [-5.612, -6.437, -15.345], [-10.336, -10.934, -13.586], [-7.454, -4.168, -13.513], [-6.939, -8.89, -13.184], [-3.422, -5.322, -12.915], [-8.467, -6.561, -12.023], [-3.78, -1.057, -11.989], [-2.058, -2.823, -11.851], [-5.559, -2.732, -11.809], [-9.968, -8.415, -11.813], [-7.89, -1.544, -11.752], [-4.596, -7.713, -11.453], [-7.969, -5.502, -9.903], [-7.689, -10.973, -9.891], [-5.624, -9.583, -9.862], [-5.913, -4.156, -9.848], [-4.082, -5.745, -9.8], [-2.131, -4.188, -9.819], [-7.732, -0.091, -9.812], [-9.728, -9.702, -9.788], [-7.828, -6.919, -7.919], [-3.9, -1.302, -7.895], [-5.853, -2.762, -7.873], [-2.037, -2.79, -7.85], [-9.784, -8.325, -7.829], [-5.859, -8.324, -7.826], [-7.86, -1.446, -7.851], [-3.914, -6.958, -7.76], [-7.824, -5.548, -5.918], [-3.909, -5.524, -5.855], [-3.932, -0.002, -5.881], [-0.012, -0.021, -5.896], [-9.808, -9.71, -5.875], [-5.895, -9.718, -5.875], [-5.864, -4.139, -5.895], [-1.95, -4.155, -5.882], [-5.881, -2.772, -3.921], [-1.96, -2.772, -3.921], [-5.881, -8.317, -3.921], [-9.802, -8.317, -3.921], [-7.841, -6.931, -3.921], [-3.921, -6.931, -3.921], [-3.921, -1.386, -3.921], [-7.841, -1.386, -3.921], [-3.921, 0.0, -1.96], [0.0, 0.0, -1.96], [-3.921, -5.545, -1.96], [-7.841, -5.545, -1.96], [-5.881, -4.158, -1.96], [-1.96, -4.158, -1.96], [-5.881, -9.703, -1.96], [-9.802, -9.703, -1.96], [-5.881, -8.317, 0.0], [-9.802, -8.317, 0.0], [-1.96, -2.772, 0.0], [-5.881, -2.772, 0.0], [-3.921, -1.386, 0.0], [-7.841, -1.386, 0.0], [-3.921, -6.931, 0.0], [-7.841, -6.931, 0.0], [-3.921, -5.545, 1.96], [-7.841, -5.545, 1.96], [0.0, 0.0, 1.96], [-3.921, 0.0, 1.96], [-5.881, -9.703, 1.96], [-9.802, -9.703, 1.96], [-1.96, -4.158, 1.96], [-5.881, -4.158, 1.96], [-1.96, -2.772, 3.921], [-5.881, -2.772, 3.921], [-9.802, -8.317, 3.921], [-5.881, -8.317, 3.921], [-3.921, -6.931, 3.921], [-7.841, -6.931, 3.921], [-7.841, -1.386, 3.921], [-3.921, -1.386, 3.921], [-0.019, 0.005, 5.88], [-3.926, -0.016, 5.893], [-7.857, -5.56, 5.907], [-3.927, -5.543, 5.871], [-1.97, -4.158, 5.898], [-5.897, -4.182, 5.834], [-9.805, -9.716, 5.88], [-5.898, -9.69, 5.899], [-5.923, -2.79, 7.754], [-3.906, -6.937, 7.816], [-7.868, -1.401, 7.824], [-3.95, -1.403, 7.868], [-7.877, -6.928, 7.901], [-5.886, -8.3, 7.874], [-9.814, -8.331, 7.833], [-1.978, -2.788, 7.885], [-5.952, -4.283, 9.611], [-3.94, -5.557, 9.773], [-7.934, -11.001, 9.761], [-5.862, -9.755, 9.8], [-11.678, -11.096, 9.769], [-9.843, -9.536, 9.877], [-1.984, -4.126, 9.912], [-7.919, -5.662, 9.98], [-5.772, -2.818, 11.433], [-4.046, -6.774, 11.839], [-4.079, -1.147, 11.81], [-7.734, -1.308, 11.814], [-8.039, -7.125, 11.949], [-5.909, -8.565, 11.901], [-2.034, -2.635, 11.898], [-4.911, -4.652, 12.902], [-10.118, -9.185, 12.813], [-2.047, -5.072, 13.756], [-2.023, -0.323, 13.903], [-6.078, -6.946, 14.319], [-6.004, -2.436, 14.306], [-7.531, -9.295, 15.952], [-3.356, -7.04, 16.043], [-3.349, -2.533, 16.022], [-7.393, -0.126, 16.026], [-7.482, -4.684, 16.101], [-8.647, -7.0, 18.04], [-4.773, -4.746, 18.026], [-0.878, -2.446, 18.039], [-4.814, -0.309, 18.048], [-4.851, -9.147, 18.048], [-2.157, -4.751, 19.89], [-6.17, -2.509, 19.887], [-2.238, -0.299, 19.917], [-10.045, -9.145, 19.961], [-6.075, -6.942, 19.969], [-7.388, -9.19, 21.841], [-3.504, -6.892, 21.895], [-7.408, -4.713, 21.79], [-3.614, -2.549, 21.723], [-7.501, -0.279, 21.807]]}}, {"contact_face": "(110)", "contact_strains_percent": [4.5, 4.5], "area_angstrom2": 65.2, "formula": "Ge41La14Si37Te11", "electron_barrier_eV": 0.55, "hole_barrier_eV": 0.49, "interface_energy_J_per_m2": 0.54, "rough_electron_barriers_at_the_semiconductors_upper_and_lower_faces_from_the_field_in_its_middle_eV": [0.68, 0.41], "k_mesh": [4, 4, 1], "largest_force_eV_per_angstrom": 0.058, "relaxation_settled": true, "thickest_mixed_layer_angstrom": 0.9, "contact_atoms": 25, "contact_atoms_over_3.6_angstrom_from_the_semiconductors": 16, "structure_from_the_learned_potential": {"lattice_angstrom": [[3.921, 5.545, 0.0], [-7.841, 5.545, 0.0], [-3.152, 1.749, 39.715]], "species": ["Te", "Te", "La", "La", "Ge", "Ge", "La", "La", "Ge", "Si", "Si", "Ge", "Si", "Ge", "Si", "Ge", "Ge", "Si", "Si", "Si", "Si", "Ge", "Si", "Ge", "Ge", "Si", "Si", "Si", "Ge", "Ge", "Ge", "Si", "Si", "Si", "Ge", "Ge", "Ge", "Si", "Si", "Si", "Ge", "Ge", "Ge", "Si", "Si", "Si", "Ge", "Ge", "Ge", "Si", "Si", "Si", "Ge", "Ge", "Ge", "Si", "Si", "Si", "Ge", "Ge", "Ge", "Si", "Si", "Si", "Ge", "Ge", "Ge", "Ge", "Si", "Ge", "Si", "Ge", "Si", "Si", "Ge", "Si", "Ge", "Ge", "Si", "Ge", "Ge", "Si", "Ge", "La", "La", "Te", "Ge", "La", "La", "Te", "Te", "La", "La", "Te", "Te", "La", "La", "Te", "Te", "La", "La", "Te", "Te"], "cartesian_positions_angstrom": [[-3.599, 6.729, -15.513], [0.34, 4.077, -15.429], [-1.722, 1.395, -15.35], [-1.764, 9.558, -14.742], [-3.26, 2.799, -13.258], [-0.127, 0.185, -13.244], [-5.516, 7.859, -13.098], [-1.562, 5.483, -13.034], [-4.533, 4.645, -12.021], [-1.251, 2.162, -12.058], [-2.283, 8.373, -11.853], [0.558, 3.897, -11.476], [-4.131, 9.777, -11.392], [-1.969, 6.926, -9.903], [-4.013, 5.603, -9.88], [-5.956, 7.127, -9.951], [2.018, 6.895, -9.837], [0.033, 5.518, -9.817], [-3.857, 11.132, -9.579], [-1.959, 2.802, -7.921], [-1.94, 8.278, -7.876], [-3.932, 4.172, -7.913], [-5.88, 8.326, -7.869], [0.006, 4.184, -7.815], [-3.893, 9.664, -7.736], [-3.927, 5.532, -5.91], [-7.835, 5.56, -5.846], [0.005, 5.558, -5.865], [-1.956, 6.92, -5.888], [-5.876, 6.94, -5.897], [1.962, 6.957, -5.918], [-1.96, 8.317, -3.921], [-5.881, 8.317, -3.921], [-1.96, 2.772, -3.921], [-3.921, 4.158, -3.921], [-3.921, 9.703, -3.921], [0.0, 4.158, -3.921], [-3.921, 5.545, -1.96], [0.0, 0.0, -1.96], [0.0, 5.545, -1.96], [-1.96, 6.931, -1.96], [-5.881, 6.931, -1.96], [1.96, 6.931, -1.96], [-1.96, 8.317, 0.0], [-5.881, 8.317, 0.0], [-1.96, 2.772, 0.0], [-3.921, 4.158, 0.0], [-3.921, 9.703, 0.0], [0.0, 4.158, 0.0], [-3.921, 5.545, 1.96], [-7.841, 5.545, 1.96], [0.0, 5.545, 1.96], [-1.96, 6.931, 1.96], [-5.881, 6.931, 1.96], [1.96, 6.931, 1.96], [-1.96, 8.317, 3.921], [1.96, 2.772, 3.921], [-1.96, 2.772, 3.921], [-3.921, 4.158, 3.921], [-3.921, 9.703, 3.921], [0.0, 4.158, 3.921], [-3.942, 5.503, 5.932], [-7.838, 5.544, 5.874], [0.007, 5.572, 5.866], [-1.98, 6.915, 5.896], [-5.871, 6.913, 5.856], [1.966, 6.963, 5.907], [0.023, 4.185, 7.797], [-5.874, 8.337, 7.77], [-3.907, 9.701, 7.836], [-1.962, 2.802, 7.898], [-3.982, 4.129, 7.943], [-1.976, 8.209, 7.932], [-0.065, 0.178, 9.673], [-5.959, 7.094, 9.799], [0.319, 5.411, 9.852], [-1.893, 6.678, 9.894], [-1.928, 1.683, 10.02], [-4.077, 5.516, 9.985], [1.224, 3.504, 11.346], [-4.087, 9.726, 11.454], [-2.271, 8.008, 11.857], [-4.667, 4.326, 12.096], [-1.588, 4.406, 12.42], [-4.932, 7.407, 13.295], [1.034, 6.798, 13.421], [-6.822, 5.002, 13.467], [-1.03, 8.553, 14.936], [3.102, 5.91, 15.533], [-2.89, 5.732, 15.483], [1.062, 3.135, 15.642], [-4.8, 7.193, 17.806], [-0.917, 4.447, 17.786], [0.97, 7.277, 17.7], [-2.788, 9.903, 17.694], [3.01, 5.836, 19.875], [-0.943, 8.564, 19.998], [-2.865, 5.771, 19.917], [1.061, 3.04, 19.928], [-0.946, 4.391, 22.059], [-4.816, 7.11, 22.036], [-3.024, 9.998, 22.176], [1.096, 7.118, 22.209]]}, "structure_relaxed_in_r2scan": {"lattice_angstrom": [[3.921, 5.545, 0.0], [-7.841, 5.545, 0.0], [-3.239, 1.784, 39.734]], "species": ["Te", "Te", "La", "La", "Ge", "Ge", "La", "La", "Ge", "Si", "Si", "Ge", "Si", "Ge", "Si", "Ge", "Ge", "Si", "Si", "Si", "Si", "Ge", "Si", "Ge", "Ge", "Si", "Si", "Si", "Ge", "Ge", "Ge", "Si", "Si", "Si", "Ge", "Ge", "Ge", "Si", "Si", "Si", "Ge", "Ge", "Ge", "Si", "Si", "Si", "Ge", "Ge", "Ge", "Si", "Si", "Si", "Ge", "Ge", "Ge", "Si", "Si", "Si", "Ge", "Ge", "Ge", "Si", "Si", "Si", "Ge", "Ge", "Ge", "Ge", "Si", "Ge", "Si", "Ge", "Si", "Si", "Ge", "Si", "Ge", "Ge", "Si", "Ge", "Ge", "Si", "Ge", "La", "La", "Te", "Ge", "La", "La", "Te", "Te", "La", "La", "Te", "Te", "La", "La", "Te", "Te", "La", "La", "Te", "Te"], "cartesian_positions_angstrom": [[-3.466, 6.703, -15.523], [0.409, 4.029, -15.37], [-1.653, 1.328, -15.353], [-1.703, 9.584, -14.802], [-3.233, 2.741, -13.238], [0.023, 0.211, -13.204], [-5.326, 7.919, -13.169], [-1.512, 5.388, -13.025], [-4.458, 4.647, -12.074], [-1.282, 2.086, -12.03], [-2.218, 8.37, -11.909], [0.609, 3.618, -11.364], [-4.06, 9.768, -11.396], [-1.984, 6.936, -9.932], [-4.058, 5.652, -9.923], [-6.052, 7.158, -9.829], [1.955, 6.844, -9.83], [-0.0, 5.433, -9.835], [-3.905, 11.109, -9.558], [-2.004, 2.794, -7.928], [-1.945, 8.278, -7.878], [-3.965, 4.209, -7.928], [-5.906, 8.362, -7.786], [-0.041, 4.177, -7.793], [-3.9, 9.661, -7.715], [-3.936, 5.539, -5.906], [-7.851, 5.561, -5.837], [-0.017, 5.558, -5.856], [-1.966, 6.928, -5.889], [-5.891, 6.932, -5.87], [1.937, 6.959, -5.921], [-1.96, 8.317, -3.921], [-5.881, 8.317, -3.921], [-1.96, 2.772, -3.921], [-3.921, 4.158, -3.921], [-3.921, 9.703, -3.921], [0.0, 4.158, -3.921], [-3.921, 5.545, -1.96], [0.0, 0.0, -1.96], [0.0, 5.545, -1.96], [-1.96, 6.931, -1.96], [-5.881, 6.931, -1.96], [1.96, 6.931, -1.96], [-1.96, 8.317, 0.0], [-5.881, 8.317, 0.0], [-1.96, 2.772, 0.0], [-3.921, 4.158, 0.0], [-3.921, 9.703, 0.0], [0.0, 4.158, 0.0], [-3.921, 5.545, 1.96], [-7.841, 5.545, 1.96], [0.0, 5.545, 1.96], [-1.96, 6.931, 1.96], [-5.881, 6.931, 1.96], [1.96, 6.931, 1.96], [-1.96, 8.317, 3.921], [1.96, 2.772, 3.921], [-1.96, 2.772, 3.921], [-3.921, 4.158, 3.921], [-3.921, 9.703, 3.921], [0.0, 4.158, 3.921], [-3.939, 5.513, 5.919], [-7.827, 5.543, 5.867], [0.011, 5.578, 5.856], [-1.976, 6.919, 5.897], [-5.868, 6.922, 5.854], [1.973, 6.967, 5.904], [0.024, 4.202, 7.791], [-5.872, 8.355, 7.756], [-3.896, 9.713, 7.837], [-1.946, 2.802, 7.89], [-3.963, 4.13, 7.924], [-1.959, 8.213, 7.928], [-0.069, 0.201, 9.66], [-5.951, 7.104, 9.78], [0.328, 5.457, 9.832], [-1.893, 6.697, 9.935], [-1.912, 1.73, 10.04], [-4.076, 5.524, 9.948], [1.236, 3.534, 11.334], [-4.11, 9.742, 11.434], [-2.27, 8.068, 11.878], [-4.622, 4.349, 12.087], [-1.523, 4.31, 12.462], [-4.926, 7.402, 13.26], [0.962, 6.686, 13.384], [-6.796, 5.024, 13.406], [-1.036, 8.536, 14.903], [3.068, 5.843, 15.517], [-2.894, 5.716, 15.429], [1.021, 3.087, 15.526], [-4.832, 7.154, 17.764], [-0.91, 4.43, 17.754], [0.957, 7.256, 17.643], [-2.816, 9.876, 17.653], [2.967, 5.788, 19.88], [-0.974, 8.534, 19.97], [-2.877, 5.739, 19.889], [1.041, 3.006, 19.894], [-0.898, 4.433, 22.045], [-4.782, 7.151, 22.003], [-3.004, 10.034, 22.193], [1.112, 7.164, 22.233]]}}, {"contact_face": "(110)", "contact_strains_percent": [-1.4, -1.4], "area_angstrom2": 87.0, "formula": "Ge51La22Si50Te18", "electron_barrier_eV": 0.83, "hole_barrier_eV": 0.2, "interface_energy_J_per_m2": 0.73, "k_mesh": [4, 2, 1], "largest_force_eV_per_angstrom": 0.031, "relaxation_settled": true, "thickest_mixed_layer_angstrom": 0.5, "contact_atoms": 40, "contact_atoms_over_3.6_angstrom_from_the_semiconductors": 30, "structure_from_the_learned_potential": {"lattice_angstrom": [[7.841, 0.0, 0.0], [0.0, 11.089, 0.0], [-3.83, 0.025, 41.006]], "species": ["La", "La", "Te", "Te", "La", "Te", "Te", "Te", "Te", "La", "La", "La", "Si", "La", "La", "Si", "Ge", "Si", "Ge", "Ge", "Ge", "Si", "Si", "Ge", "Ge", "Ge", "Ge", "Si", "Si", "Si", "Si", "Si", "Si", "Ge", "Si", "Ge", "Ge", "Ge", "Si", "Si", "Si", "Si", "Ge", "Ge", "Ge", "Ge", "Si", "Si", "Si", "Si", "Ge", "Ge", "Ge", "Ge", "Si", "Si", "Si", "Si", "Ge", "Ge", "Ge", "Ge", "Si", "Si", "Si", "Si", "Ge", "Ge", "Ge", "Ge", "Si", "Si", "Si", "Si", "Ge", "Ge", "Ge", "Ge", "Si", "Si", "Si", "Si", "Ge", "Ge", "Ge", "Ge", "Si", "Si", "Si", "Si", "Ge", "Ge", "Ge", "Ge", "Ge", "Ge", "Si", "Si", "Si", "Ge", "Ge", "Si", "Si", "Ge", "Ge", "Si", "Ge", "Ge", "Si", "Si", "Ge", "Si", "La", "Ge", "Si", "Ge", "La", "La", "La", "La", "Te", "Te", "Te", "Te", "La", "Te", "La", "Te", "La", "La", "La", "La", "Te", "Te", "Te", "La", "La", "La", "Te", "Te", "Te"], "cartesian_positions_angstrom": [[4.412, 7.603, -17.447], [1.81, 0.236, -17.444], [6.918, 9.618, -17.232], [1.796, 5.752, -17.162], [6.994, 3.948, -17.264], [4.403, 2.098, -17.049], [3.202, 9.462, -15.213], [0.549, 1.966, -15.109], [5.643, 5.846, -15.067], [0.452, 7.793, -14.956], [3.027, 3.921, -14.489], [5.767, 0.332, -14.395], [1.018, 5.82, -13.05], [1.945, 11.006, -12.665], [4.052, 7.256, -12.524], [5.988, 2.758, -12.041], [7.139, 9.744, -12.042], [1.12, 7.94, -11.93], [4.648, 10.107, -11.86], [2.082, 2.806, -11.719], [4.087, 4.25, -11.664], [0.099, 4.157, -11.643], [7.787, 11.036, -9.952], [5.875, 7.017, -9.956], [5.972, 1.562, -9.885], [1.852, 6.899, -9.819], [2.007, 1.304, -9.77], [4.089, 11.154, -9.808], [7.75, 5.496, -9.737], [3.936, 5.588, -9.715], [5.896, 8.277, -7.914], [1.939, 2.733, -7.828], [1.967, 8.352, -7.9], [7.828, 9.708, -7.912], [5.89, 2.795, -7.836], [3.969, 9.703, -7.88], [3.894, 4.143, -7.81], [7.838, 4.154, -7.775], [-0.014, -0.017, -5.914], [0.018, 5.568, -5.857], [3.926, -0.022, -5.896], [3.917, 5.557, -5.873], [5.89, 6.942, -5.902], [5.874, 1.383, -5.89], [1.971, 6.97, -5.907], [1.959, 1.357, -5.867], [1.96, 2.772, -3.921], [1.96, 8.317, -3.921], [5.881, 2.772, -3.921], [5.881, 8.317, -3.921], [0.0, 9.703, -3.921], [0.0, 4.158, -3.921], [3.921, 9.703, -3.921], [3.921, 4.158, -3.921], [3.921, 5.545, -1.96], [3.921, 0.0, -1.96], [0.0, 5.545, -1.96], [0.0, 0.0, -1.96], [1.96, 1.386, -1.96], [1.96, 6.931, -1.96], [5.881, 1.386, -1.96], [5.881, 6.931, -1.96], [5.881, 8.317, 0.0], [5.881, 2.772, 0.0], [1.96, 8.317, 0.0], [1.96, 2.772, 0.0], [3.921, 4.158, 0.0], [3.921, 9.703, 0.0], [0.0, 4.158, 0.0], [0.0, 9.703, 0.0], [0.0, 0.0, 1.96], [0.0, 5.545, 1.96], [3.921, 0.0, 1.96], [3.921, 5.545, 1.96], [5.881, 6.931, 1.96], [5.881, 1.386, 1.96], [1.96, 6.931, 1.96], [1.96, 1.386, 1.96], [1.96, 2.772, 3.921], [1.96, 8.317, 3.921], [5.881, 2.772, 3.921], [5.881, 8.317, 3.921], [0.0, 9.703, 3.921], [0.0, 4.158, 3.921], [3.921, 9.703, 3.921], [3.921, 4.158, 3.921], [3.901, 5.573, 5.846], [3.939, -0.035, 5.927], [-0.009, 5.539, 5.888], [-0.001, -0.005, 5.9], [1.979, 1.348, 5.846], [1.936, 6.959, 5.909], [5.882, 1.386, 5.902], [5.879, 6.942, 5.889], [3.921, 4.141, 7.748], [7.841, 4.104, 7.826], [1.958, 2.727, 7.793], [5.908, 8.322, 7.862], [1.932, 8.332, 7.904], [7.822, 9.744, 7.896], [3.917, 9.693, 7.943], [5.846, 2.739, 7.899], [4.046, 5.667, 9.567], [1.898, 1.302, 9.709], [6.126, 6.949, 9.801], [0.145, 5.451, 9.793], [2.038, 7.018, 9.91], [5.681, 1.426, 9.93], [7.596, 11.046, 9.938], [3.853, 10.892, 10.067], [3.92, 4.462, 11.548], [2.011, 2.956, 11.532], [4.327, 7.932, 11.936], [7.786, 4.122, 11.854], [5.687, 2.765, 11.992], [7.063, 9.767, 11.986], [1.721, 0.134, 12.471], [0.348, 7.042, 12.586], [5.767, 0.27, 14.213], [3.187, 3.798, 14.244], [5.718, 5.987, 14.499], [3.086, 9.334, 14.582], [0.514, 2.018, 14.818], [1.844, 5.778, 16.601], [7.011, 4.061, 16.822], [4.471, 2.072, 16.697], [4.46, 7.621, 16.893], [7.018, 9.533, 16.781], [1.867, 0.164, 16.949], [3.14, 3.939, 19.046], [5.726, 0.325, 19.144], [0.565, 7.576, 19.041], [5.759, 5.796, 19.198], [0.5, 2.152, 19.087], [3.164, 9.463, 19.23], [7.11, 3.941, 21.449], [1.81, 0.364, 21.41], [4.478, 7.647, 21.495], [1.902, 5.754, 21.365], [4.437, 2.18, 21.409], [7.112, 9.477, 21.304]]}, "structure_relaxed_in_r2scan": {"lattice_angstrom": [[7.841, 0.0, 0.0], [0.0, 11.089, 0.0], [-3.842, -0.052, 41.042]], "species": ["La", "La", "Te", "Te", "La", "Te", "Te", "Te", "Te", "La", "La", "La", "Si", "La", "La", "Si", "Ge", "Si", "Ge", "Ge", "Ge", "Si", "Si", "Ge", "Ge", "Ge", "Ge", "Si", "Si", "Si", "Si", "Si", "Si", "Ge", "Si", "Ge", "Ge", "Ge", "Si", "Si", "Si", "Si", "Ge", "Ge", "Ge", "Ge", "Si", "Si", "Si", "Si", "Ge", "Ge", "Ge", "Ge", "Si", "Si", "Si", "Si", "Ge", "Ge", "Ge", "Ge", "Si", "Si", "Si", "Si", "Ge", "Ge", "Ge", "Ge", "Si", "Si", "Si", "Si", "Ge", "Ge", "Ge", "Ge", "Si", "Si", "Si", "Si", "Ge", "Ge", "Ge", "Ge", "Si", "Si", "Si", "Si", "Ge", "Ge", "Ge", "Ge", "Ge", "Ge", "Si", "Si", "Si", "Ge", "Ge", "Si", "Si", "Ge", "Ge", "Si", "Ge", "Ge", "Si", "Si", "Ge", "Si", "La", "Ge", "Si", "Ge", "La", "La", "La", "La", "Te", "Te", "Te", "Te", "La", "Te", "La", "Te", "La", "La", "La", "La", "Te", "Te", "Te", "La", "La", "La", "Te", "Te", "Te"], "cartesian_positions_angstrom": [[4.393, 7.663, -17.397], [1.775, 0.299, -17.418], [6.902, 9.66, -17.229], [1.752, 5.844, -17.159], [6.986, 3.984, -17.224], [4.366, 2.165, -17.051], [3.17, 9.531, -15.178], [0.521, 2.0, -15.063], [5.599, 5.894, -15.034], [0.402, 7.883, -14.857], [2.926, 4.026, -14.433], [5.72, 0.423, -14.304], [0.933, 5.87, -13.018], [1.959, 11.05, -12.587], [3.97, 7.259, -12.493], [5.951, 2.743, -12.048], [7.139, 9.799, -11.993], [1.078, 7.967, -11.884], [4.666, 10.12, -11.843], [2.083, 2.821, -11.705], [4.07, 4.255, -11.674], [0.065, 4.139, -11.665], [7.776, 11.1, -9.882], [5.863, 7.029, -9.965], [5.954, 1.595, -9.872], [1.826, 6.876, -9.795], [2.021, 1.33, -9.751], [4.103, 11.159, -9.769], [7.714, 5.475, -9.738], [3.945, 5.585, -9.708], [5.899, 8.263, -7.908], [1.939, 2.744, -7.796], [1.962, 8.352, -7.892], [7.823, 9.708, -7.896], [5.888, 2.804, -7.812], [3.972, 9.69, -7.868], [3.888, 4.15, -7.802], [7.835, 4.153, -7.773], [-0.01, -0.01, -5.904], [0.021, 5.566, -5.856], [3.925, -0.026, -5.892], [3.92, 5.56, -5.866], [5.893, 6.94, -5.899], [5.869, 1.376, -5.882], [1.972, 6.964, -5.903], [1.961, 1.35, -5.86], [1.96, 2.772, -3.921], [1.96, 8.317, -3.921], [5.881, 2.772, -3.921], [5.881, 8.317, -3.921], [0.0, 9.703, -3.921], [0.0, 4.158, -3.921], [3.921, 9.703, -3.921], [3.921, 4.158, -3.921], [3.921, 5.545, -1.96], [3.921, 0.0, -1.96], [0.0, 5.545, -1.96], [0.0, 0.0, -1.96], [1.96, 1.386, -1.96], [1.96, 6.931, -1.96], [5.881, 1.386, -1.96], [5.881, 6.931, -1.96], [5.881, 8.317, 0.0], [5.881, 2.772, 0.0], [1.96, 8.317, 0.0], [1.96, 2.772, 0.0], [3.921, 4.158, 0.0], [3.921, 9.703, 0.0], [0.0, 4.158, 0.0], [0.0, 9.703, 0.0], [0.0, 0.0, 1.96], [0.0, 5.545, 1.96], [3.921, 0.0, 1.96], [3.921, 5.545, 1.96], [5.881, 6.931, 1.96], [5.881, 1.386, 1.96], [1.96, 6.931, 1.96], [1.96, 1.386, 1.96], [1.96, 2.772, 3.921], [1.96, 8.317, 3.921], [5.881, 2.772, 3.921], [5.881, 8.317, 3.921], [0.0, 9.703, 3.921], [0.0, 4.158, 3.921], [3.921, 9.703, 3.921], [3.921, 4.158, 3.921], [3.907, 5.58, 5.836], [3.945, -0.034, 5.918], [-0.002, 5.544, 5.885], [0.006, 0.006, 5.89], [1.987, 1.352, 5.847], [1.942, 6.96, 5.905], [5.883, 1.387, 5.897], [5.885, 6.942, 5.891], [3.932, 4.158, 7.736], [7.847, 4.1, 7.813], [1.969, 2.745, 7.78], [5.93, 8.33, 7.855], [1.947, 8.337, 7.892], [7.841, 9.76, 7.889], [3.934, 9.7, 7.935], [5.849, 2.748, 7.887], [4.054, 5.656, 9.579], [1.941, 1.322, 9.699], [6.153, 6.916, 9.775], [0.164, 5.404, 9.806], [2.041, 7.015, 9.896], [5.69, 1.465, 9.937], [7.61, 11.091, 9.907], [3.881, 10.912, 10.053], [3.948, 4.452, 11.56], [2.04, 2.963, 11.516], [4.327, 7.936, 11.842], [7.829, 4.136, 11.92], [5.725, 2.777, 12.024], [7.019, 9.869, 11.978], [1.737, 0.157, 12.418], [0.288, 7.109, 12.504], [5.76, 0.27, 14.2], [3.12, 3.837, 14.24], [5.69, 6.002, 14.486], [3.072, 9.339, 14.554], [0.508, 2.005, 14.774], [1.822, 5.806, 16.632], [7.006, 4.059, 16.742], [4.439, 2.095, 16.7], [4.443, 7.646, 16.907], [7.027, 9.506, 16.756], [1.842, 0.162, 16.932], [3.129, 3.958, 19.091], [5.721, 0.288, 19.137], [0.549, 7.601, 19.096], [5.76, 5.78, 19.168], [0.482, 2.157, 19.078], [3.139, 9.481, 19.215], [7.069, 3.933, 21.478], [1.786, 0.326, 21.422], [4.443, 7.641, 21.458], [1.866, 5.745, 21.43], [4.414, 2.151, 21.44], [7.072, 9.478, 21.357]]}}], "notes_on_the_results": {"notes": ["the search could add or remove atoms at the chemical potentials given, as if from a reservoir, and the interface energy includes what that gained; had the two crystals been their only source, with pure elements left over, the same cells would give 1.32 J/m², or less if those elements reacted in turn"]}, "run_times": ["structure search with the learned potential PET-MAD, 3 runs (103 to 141 atoms): 430 to 504 s each on 16 vCPUs (AMD EPYC, Intel Xeon).", "r²SCAN relaxation in our DFT code, 3 runs (103 to 141 atoms): 176 to 347 s each on 16 vCPUs (AMD EPYC).", "r²SCAN single point in our DFT code (137 atoms): 786 s on 16 vCPUs (AMD EPYC).", "r²SCAN single point in our DFT code, 2 runs (103 to 141 atoms): 130 to 172 s each on 16 vCPUs (AMD EPYC, Intel Xeon)."]}